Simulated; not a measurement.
{"formula": "SrMgAsI", "space_group": "R-3m", "property": "one free layer's structure and bands, and the energy to peel it off the crystal", "method": {"name": "r²SCAN+rVV10, with HSE06 for the gap that is marked so", "program": "dft", "known_error": "In our tests its exfoliation energies lay within the wide scatter of measurements for three crystals and 35% under the one measurement for a fourth, the gaps of 11 monolayers were on average a fifth narrower than tunnelling spectra give on a substrate (which itself narrows them), and the ionisation energies of three dichalcogenides were within 0.15 eV of the usual values on a substrate, so that with the narrow gaps their affinities came out 0.4 to 0.6 eV too large, while wide-gap BN's ionisation energy was 1.5 eV too small. Those tests were all without HSE06."}, "notes": ["The layer's other figures leave out spin–orbit coupling.", "The shortest contact between the crystal's layers is I–I.", "The layer was relaxed with about 14 Å of vacuum between its images, keeping its symmetry, and wasn't tested for distortions or unstable vibrations. Its cell is converged to about 0.3% by its stress, with any steps made between relaxations in fixed cells.", "The space group and the ground state are the bulk crystal's, as are the sizes of the errors in the later notes, though their warnings about the method hold for the layer too.", "The remaining notes are on the crystal's structure and ground state.", "The gap in r²SCAN+rVV10 is typically 20 to 30% too narrow, by our tests.", "With spin–orbit coupling a gap in r²SCAN+rVV10 is usually too narrow, so it needn't be nearer the real one than the gap without."], "caution": "Some of these results are doubtful; see the notes after them.", "values": {"exfoliation_energy_meV_per_Å2": 11.4, "exfoliation_energy_meV_per_atom": 25, "exfoliation_energy_from_a_better_stacking_meV_per_Å2": 11.7, "layer_band_gap_eV": 2.17, "layer_gap_is_direct": false, "layer_least_direct_gap_eV": 2.7, "layer_valence_top_at": "Γ", "layer_conduction_bottom_at": "M", "layer_band_gap_hse06_eV": 2.45, "layer_band_gap_with_spin_orbit_eV": 2.06, "layer_ionisation_energy_eV": 6.1, "layer_electron_affinity_eV": 3.93, "layer_magnetic_order": "none", "layer_thickness_between_outermost_nuclei_Å": 11.24, "layer_strain_when_freed_percent": 0.0, "layer_spacing_in_the_crystal_Å": 14.67, "shortest_contact_between_layers_Å": 4.3}, "structure": {"free_layer": {"layer_group_in_its_standard_setting": "p-3m1", "cell": {"a": 4.468, "b": 4.468, "gamma": 120.0}, "columns": ["element", "x", "y", "height_Å"], "atoms": [["Sr", 0.0, 0.0, -3.671], ["Sr", 0.0, 0.0, 3.671], ["Mg", 0.3333, 0.6667, -0.947], ["Mg", 0.6667, 0.3333, 0.947], ["As", 0.6667, 0.3333, -1.749], ["As", 0.3333, 0.6667, 1.749], ["I", 0.3333, 0.6667, -5.62], ["I", 0.6667, 0.3333, 5.62]], "relaxed_in": "r²SCAN+rVV10"}, "bulk_crystal": {"cell": {"a": 4.468, "c": 44.023}, "sites": [["Sr", "6c", 0, 0, 0.0834], ["Mg", "6c", 0, 0, 0.3118], ["As", "6c", 0, 0, 0.3731], ["I", "6c", 0, 0, 0.2057]], "relaxed_in": "r²SCAN+rVV10", "starting_structure": "a calculated one from the Alexandria database"}}, "ground_state": {"method": "r²SCAN+rVV10", "program": "dft", "energy_above_hull_meV_per_atom": 21, "magnetic_order": "none"}, "notes_on_the_results": {"notes": ["By an estimate from runs of rigid layers, the crystal would gain 0.3 meV/Å² by sliding its layers to another stacking.", "Where the edges lie is less sure than the gap, since other valleys may come close.", "In HSE06, by the DFT code, at the same positions and without spin–orbit coupling, the layer's gap is 2.45 eV, indirect by 0.57 eV. The crystal's gap in HSE06 is 2.41 eV.", "In the DFT code's r²SCAN+rVV10, the layer's gap is 2.06 eV with spin–orbit coupling and 2.17 eV without."]}, "run_times": {"this_property": ["r²SCAN+rVV10 single point, 6 runs (8 atoms): from 8 s to 16 s (both of those: 50 k-points) on 4 vCPUs (Intel Xeon), summing to 67 s.", "r²SCAN+rVV10 relaxation in a fixed cell (8 atoms, 25 k-points, cell with vacuum, 2 steps): 12 s on 4 vCPUs (Intel Xeon).", "r²SCAN+rVV10 single point with band energies, 6 runs (8 atoms, 25 k-points, cell with vacuum): from 17 s (bands at 15 k-points) to 31 s (bands at 27 k-points) on 4 vCPUs (Intel Xeon), summing to 2.4 min.", "HSE06 single point with band energies, 2 runs (8 atoms, bands at 2 k-points): 14 s (25 k-points, cell with vacuum) and 34 s (49 k-points) on 16 vCPUs (Intel Xeon).", "r²SCAN+rVV10+SOC single point with band energies, 2 runs (8 atoms, 25 k-points, cell with vacuum): 15 s (bands at 9 k-points) and 19 s (with a search for the band edges over many further k-points) on 16 vCPUs (Intel Xeon).", "Together these used 37 vCPU-minutes."]}}